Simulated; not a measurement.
{"formula": "CdCoBr4", "space_group": "C222_1", "property": "magnetic ground state among collinear orders", "method": {"name": "r²SCAN+U+rVV10 (U = 2.3 eV on Co)", "program": "dft", "known_error": "On oxides and halides with a U in our tests, it told rightly whether a magnet has a net moment or is an antiferromagnet in 158 of 184, missed measured ordered moments by 0.3 μB on average, and gave an order to 10 of 11 that really have none. Its competing phases and elements may have used any of our builds. Put on one zero, their energies agreed within 0.13 meV per atom in nine of ten, but about one magnetic run in fifty ended in another state."}, "notes": ["The moments are spins alone, and a site's is that within a sphere whose radius is about 0.4 of its atom's shortest bond.", "A label such as Br1 counts that element's sites, in the structure's order.", "In our tests on five chlorides and bromides, the gap in r²SCAN with a U was up to 1.5 eV too narrow."], "caution": "Some of these results are doubtful; see the notes after them.", "values": {"magnetic_order": "antiferromagnetic", "kind_of_order_is_decided_in_this_method": true, "net_moment_μB_per_formula_unit": 0.0, "site_moments_μB": {"Co": [2.61, -2.61], "Br1": [0.04, -0.04], "Br2": [0.04, -0.04]}, "list_of_orders": [{"order": "the ground state's order (spins opposed in all of the Co–Co pairs at 5.13 Å and none at 6.37 Å)", "energy_meV_per_magnetic_atom": -1.1}, {"order": "spins opposed in none of the Co–Co pairs at 5.13 Å and all at 6.37 Å", "energy_meV_per_magnetic_atom": -0.8}, {"order": "spins opposed in half of the Co–Co pairs at 5.13 Å and none at 6.37 Å", "energy_meV_per_magnetic_atom": -0.7}, {"order": "spins opposed in none of the Co–Co pairs at 5.13 Å and half at 6.37 Å", "energy_meV_per_magnetic_atom": -0.6}, {"order": "parallel spins", "energy_meV_per_magnetic_atom": 0}]}, "structure": {"cell": {"a": 8.791, "b": 9.219, "c": 9.017}, "sites": [["Cd", "4b", 0, 0.163, 0.25], ["Co", "4a", 0.3612, 0, 0], ["Br", "8c", -0.0047, 0.2754, 0.5135], ["Br", "8c", 0.237, 0.0163, 0.761]], "relaxed_in": "r²SCAN+U+rVV10 (U = 2.3 eV on Co)", "starting_structure": "a calculated one from the Alexandria database"}, "ground_state": {"method": "r²SCAN+U+rVV10", "program": "dft", "energy_above_hull_meV_per_atom": 82}, "notes_on_the_results": {"notes": ["By their coarse meshes of k-points, the list's energies can be several meV off.", "Spins are opposed in all of the Co–Co pairs at 5.13 Å and in none at 6.37 Å. The spins form alternating (001) layers, 4.5 Å apart.", "This is the lowest state found from 15 collinear starts. The list's distances and energies, per Co, are from rougher runs with fewer k-points, on the structure relaxed from parallel spins. With the full k-points, and relaxed only where that promised a gain, this state lies 1.1 meV per Co below parallel spins. Relaxing this order promised next to no gain, so its structure is the one to which the parallel start relaxed. The list leaves out further states, from −0.6 up.", "The electrons with a U may settle in several states, and this is the lowest that a search found in this cell."]}}